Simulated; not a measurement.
{"formula": "SnSiSe4", "space_group": "P-42c", "property": "Pockels effect", "method": {"name": "r²SCAN perturbation theory for χ⁽²⁾, the Raman tensors and the Born charges, and r²SCAN+rVV10 finite displacements for the vibrations at Γ, in a clamped cell at 0 K and at low optical frequency", "program": "The DFT code, with our own scripts for combining those by Veithen, Gonze and Ghosez's formula", "known_error": "In our tests on three crystals whose gaps in r²SCAN are under 1.5 eV, CdSe's r was 0.9 times the measured one, GaAs's 1.4 times, and CuCl's had the wrong sign."}, "notes": ["r is in Voigt's notation, with x, y and z along a, b and c. Symmetry gives the entries that aren't listed, and all change sign in the inverted crystal.", "Each largest value is over all polarisations of the light and directions of the field. The field's sense, which isn't given, is the one that makes r positive, and its parts' signs follow that.", "A field E changes the refractive index n by −n³rE/2.", "The values leave out spin–orbit coupling."], "caution": "The crystal's structure or ground state is in some doubt; see the notes after the results.", "structure": {"cell": {"a": 5.861, "c": 9.689}, "sites": [["Sn", "2e", 0, 0, 0], ["Si", "2b", 0.5, 0, 0.25], ["Se", "8n", 0.2544, 0.2829, 0.6296]], "relaxed_in": "r²SCAN+rVV10", "starting_structure": "a calculated one from the Alexandria database"}, "values": {"largest_r_pm_per_V": 3.89, "largest_n3r_pm_per_V": 71.0, "largest_n3r_over_the_permittivity_along_the_field_pm_per_V": 7.38, "of_the_largest_r": {"light_polarised": "at θ = 50° from z and φ = 45° from x", "field": "at θ = 64° from z and φ = 45° from x", "electrons_part_pm_per_V": 2.3, "ions_part_pm_per_V": 1.59, "clamped_permittivity_along_the_field": 9.7, "vibrations_that_give_most": [{"frequency_cm-1": 61, "part_pm_per_V": 2.06, "kinetic_energy": "87% on Se and 13% on Sn"}, {"frequency_cm-1": 225, "part_pm_per_V": -0.5, "kinetic_energy": "52% on Se and 48% on Sn"}, {"frequency_cm-1": 69, "part_pm_per_V": 0.47, "kinetic_energy": "66% on Se and 34% on Sn"}]}, "r_pm_per_V": {"r41": -3.58, "r63": -2.83}, "electrons_parts_pm_per_V": {"r41": -2.0, "r63": -2.06}, "ions_parts_pm_per_V": {"r41": -1.57, "r63": -0.77}, "refractive_indices_for_light_polarised": {"across c": 2.618, "along c": 2.653}}, "ground_state": {"method": "r²SCAN+rVV10", "program": "dft", "energy_above_hull_meV_per_atom": 33, "magnetic_order": "none"}, "notes_on_the_results": {"notes": ["The electrons' response keeps r²SCAN's own gap, which is about 0.7 eV on its k-mesh, though a mesh can miss the band edges. The cell is clamped, as above its acoustic resonances, so the part that a piezoelectric strain adds is left out.", "The product n³r is largest for about the same light and field as r.", "The ratio of n³r to the clamped permittivity along the field is largest for about the same light and field as r.", "The remaining notes are on the crystal's structure and ground state.", "At its size, the gap in r²SCAN+rVV10 is typically 20 to 40% too narrow, by our tests, and can be under half the real one."]}, "run_times": {"this_property": ["r²SCAN DFPT Raman tensors and χ⁽²⁾ with their ground state (12 atoms, 48 k-points, 486-point k-mesh for the density and further k-points of its own for the field's response): 12 min on 16 vCPUs (Intel Xeon).", "r²SCAN+rVV10 finite-difference Γ-point phonons with their ground state (12 atoms, 128 k-points): 4.3 min on 16 vCPUs (Intel Xeon).", "r²SCAN DFPT permittivity and Born charges with their ground state (12 atoms, 128 k-points, 432-point k-mesh for the density and further k-points of its own for the field's response): 2.1 min on 16 vCPUs (Intel Xeon).", "Together these used 5.0 vCPU-hours."]}}